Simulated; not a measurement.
{"formula": "Rb2La2TiS6", "space_group": "C2/m", "property": "refractive index and optical absorption", "method": {"name": "r²SCAN+rVV10 by independent particles, moved to HSE06's gap, without excitons, local fields, phonons or spin–orbit coupling", "program": "dft", "known_error": "In our tests on 54 crystals with direct gaps over 1.2 eV, it missed the refractive index measured below the gap by 3% on average, while Abbe numbers were about a quarter too high, and absorption near the edge was often only half the measured."}, "notes": ["r²SCAN+rVV10 misplaces the f levels of La, so the transitions from or to them are unreliable.", "The onsets share the error of HSE06's gap. In our tests on 150 semiconductors to which it gave 1 to 4 eV, HSE06 missed the measured gap by 0.3 eV on average, and was up to about 1 eV too narrow in ionic ones.", "Coordinates of k are in the reciprocal axes of the conventional cell.", "The remaining notes are on the crystal's structure and ground state.", "The gap in r²SCAN+rVV10 is typically 20 to 30% too narrow, by our tests."], "values": {"refractive_index_at_long_wavelengths": 2.29, "electronic_permittivity": 5.24, "refractive_index_at_589_nm": 2.53, "refractive_index_at_589_nm_by_polarisation": {"perpendicular to the ab plane": 2.31, "along a": 2.62, "along b": 2.65}, "birefringence_at_long_wavelengths": 0.21, "birefringence_at_589_nm": 0.344, "abbe_number": null, "onset_of_direct_absorption_at_1_per_μm_eV": 2.71, "onset_above_band_gap_eV": 0.17, "onset_of_direct_absorption_at_10_per_μm_eV": 2.82, "direct_absorption_at_589_nm_per_μm": 0, "efficiency_of_an_ideal_solar_cell_0.5_μm_thick_by_direct_absorption_percent": 8.3}, "structure": {"cell": {"a": 7.063, "b": 11.981, "c": 8.046, "beta": 107.51}, "sites": [["Rb", "4g", 0, 0.1736, 0], ["La", "4h", 0, 0.3341, 0.5], ["Ti", "2c", 0, 0, 0.5], ["S", "4i", 0.2227, 0, 0.3141], ["S", "8j", 0.2118, 0.1472, 0.6875]], "relaxed_in": "r²SCAN+rVV10", "starting_structure": "a calculated one from the Alexandria database"}, "ground_state": {"method": "r²SCAN+rVV10", "program": "dft", "energy_above_hull_meV_per_atom": 106, "magnetic_order": "none"}, "notes_on_the_results": {"notes": ["Every transition is moved up by 0.76 eV, which makes the least direct gap 2.64 eV, as in HSE06. The band gap in HSE06 is 2.54 eV, and without phonons nothing is absorbed between the two.", "The transition across r²SCAN+rVV10's least direct gap, at the zone-boundary point k = (0, 1, 0), is forbidden or nearly so: its Kane energy 2|p|²/m is under 0.01 eV. The first transition at that point whose mean Kane energy is 1 eV or more lies 0.57 eV higher.", "Some polarisation reaches 1 per μm at 2.67 eV, and at 2.82 eV all of them do, a spread of 0.15 eV. The first polarisation lies along b and the last perpendicular to the ab plane, 90° apart.", "Up to 10 eV, the mean ε₂, smoothed by 0.1 eV, has 5 peaks, of which the lowest in energy and the most prominent are 6.5 at 3.0 eV, 4.5 at 4.1 eV, 5.5 at 6.1 eV and 5.3 at 7.3 eV.", "The mean index rises by 0.3511 from 656 to 486 nm, for an Abbe number of 4.4, which doesn't count, since the crystal absorbs at or near those wavelengths.", "Sunlight (AM1.5G) offers 5.7 mA/cm² above the band gap of 2.54 eV, of which a film 500 nm thick on a mirror, with no reflection at its front, absorbs 4.1 by direct transitions. With only the radiative loss of a perfect absorber with that gap, a film's efficiency would be 8.3%."]}, "run_times": {"this_property": ["HSE06 single point with band energies (11 atoms, 30 k-points, bands at 5 k-points): 22 s on 16 vCPUs (Intel Xeon).", "r²SCAN+rVV10 single point with independent-particle optics (11 atoms, 63 k-points, 131 bands, k·p interpolation between the k-points): 2.3 min on 4 vCPUs (Intel Xeon).", "r²SCAN+rVV10 single point with independent-particle optics (11 atoms, 63 k-points, 1 k-point for the optics, 50 empty bands): 57 s on 4 vCPUs (Intel Xeon).", "Together these used 19 vCPU-minutes."]}}